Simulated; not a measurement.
{"formula": "BaTiO3", "space_group": "R3m", "property": "point defect", "of": {"defect": "Ni on Ba's site"}, "method": {"name": "DD-RSH-CAM supercell at one k-point, with the atoms relaxed from where r²SCAN left them after a search in PBEsol, and corrected for its size, with r²SCAN's changes of energy in a larger supercell of 130 atoms", "program": "VASP 6.6.1, with our DFT code for the band gap and the permittivities, and pydefect 0.10.1 for the correction", "known_error": "Only four levels of V to Ni in semiconductors were checked, which were 0.5 eV from measured ones on average and up to 1.2; those tests had no larger supercell and no relaxation in the hybrid. This method failed a later check on 3d metals on a host atom's site, though it would have passed without the cases in Ge. It missed 4 of 13 measured levels, and we allowed at most a fifth. With each missed one put at a band edge, it was off by 27% of the gap on average, and a guess of mid-gap by 28%. That leaves out 32 more, which it hadn't settled or hadn't been run for. Of the 8 in hosts other than Ge it missed 1, and was off by 19%, against that guess's 23%."}, "notes": ["Charges from +2 to −2 were calculated, in a supercell of 60 atoms whose images lie 9.8 Å apart. There, at one mean-value k-point, away from Γ, VASP relaxed 43 defect structures with PBEsol, and then, with r²SCAN, the best at each charge that the defect held. A relaxation stops, often at its first step in the second functional, once it is predicted to gain under 4 meV more in the first or 8 meV in the second, and that gain is counted. One that runs out of steps may have up to 50 meV left. The size correction (after Kumagai and Oba) uses a static permittivity of 24 to 46 by axis.", "Where Ni has a partly filled d or f shell, its levels are less sure, since its starting structures and spins come from semilocal functionals, and a hybrid too can misplace such a shell.", "An electron that might trap itself beside it wasn't sought. Only the nearest neighbours are listed, so longer bonds may be left out.", "The remaining notes are on the crystal's structure and ground state.", "The gap in r²SCAN is typically 20 to 30% too narrow, by our tests."], "caution": "Some of these results are doubtful; see the notes after them.", "structure": {"cell": {"a": 5.68, "c": 6.994}, "sites": [["Ba", "3a", 0, 0, 0], ["Ti", "3a", 0, 0, 0.4865], ["O", "9b", 0.1635, 0.8365, 0.3496]], "relaxed_in": "r²SCAN", "starting_structure": "a measured one from the Crystallography Open Database"}, "values": {"host_band_gap_eV": 5.22, "stable_charges": [2, 1, 0, -1], "transition_levels": [{"charges": "+2/+1", "above_valence_band_eV": 0.96, "below_conduction_band_eV": 4.26}, {"charges": "+1/0", "above_valence_band_eV": 1.15, "below_conduction_band_eV": 4.07}, {"charges": "0/-1", "above_valence_band_eV": 4.9, "below_conduction_band_eV": 0.32}], "capture_of_a_carrier": {"charge_before": 1, "captures": "electron", "zero_phonon_line_eV": 4.07, "relaxation_energy_eV": 1.19, "mean_phonon_energy_meV": 69, "huang_rhys_factor": 17.3, "classical_barrier_to_nonradiative_capture_eV": 1.74, "emission_peak_if_radiative_eV": 2.88, "emission_width_at_300_K_eV": 0.72}}, "ground_state": {"method": "r²SCAN", "program": "our DFT code", "energy_above_hull_meV_per_atom": 0, "magnetic_order": "none"}, "notes_on_the_results": {"notes": ["VASP then relaxed the perfect cell and five of the defect's structures in DD-RSH-CAM, on the same lattice. The perfect cell's atoms moved by up to 0.03 Å, which gained 0.18 eV, and the defect's structures were given the same moves beforehand. The valence-band top is the perfect cell's highest level, moved by r²SCAN's step from its k-point to the true top. The gap of 5.22 eV is DD-RSH-CAM's by our DFT code on r²SCAN's structure, plus the 0.26 eV by which relaxing widened it at the cell's k-point. DD-RSH-CAM's share of exact exchange falls from 100% at short range to 19% at long range, which is the inverse of the crystal's electronic permittivity, and is half way between at 0.3 Å. Where a band edge is made of d levels whose shell isn't full, DD-RSH-CAM's gap can be far too wide: by 1 to 3 eV in the monoxides from MnO to NiO (Liu et al., 2020, J. Phys.: Condens. Matter 32, 015502). In our tests it is 0.7 eV too wide in TiO₂, whose shell is empty, and in LiCoO₂, whose cobalt has no moment, it is 6.5 eV where HSE06 gives 4.2.", "With r²SCAN, VASP also relaxed the states that are stable or nearly so in a larger supercell, of 130 atoms whose images lie 12.7 Å apart, and corrected them likewise. That changed their energies by −0.05 eV at +2, −0.03 eV at +1, +0.02 eV at 0, +0.01 eV at −1 and +0.12 eV at −2. DD-RSH-CAM wasn't run in that cell, and its energies at those charges are given the same changes.", "As the Fermi level rises through the gap, the defect's charge goes from +2 to +1, then 0, then −1. (+2/+1) lies 0.96 eV above the valence-band top and 4.26 eV below the conduction-band bottom. (+1/0) lies 1.15 eV above the valence-band top and 4.07 eV below the conduction-band bottom. (0/−1) lies 4.90 eV above the valence-band top and 0.32 eV below the conduction-band bottom.", "Counting from the valence-band top, the study from r²SCAN's energies, in HSE06's gap of 4.0 eV, has (+2/+1) at 0.76 eV; (+1/0) at 1.86 eV; (0/−1) at 3.04 eV. That puts (+2/+1) 3.20 eV, (+1/0) 2.10 eV and (0/−1) 0.92 eV below HSE06's conduction-band bottom.", "At a charge of 0, with two unpaired electrons and 91% of the atoms' spin on one Ni, it has 4 O at 1.98 to 2.08 Å, where Ba had 12 O at 2.76 to 2.95 Å (of which 8 O are now 3.15 to 3.88 Å away), and lies 1.2 Å off the site. At a charge of −1, with one unpaired electron and 91% of the atoms' spin on one Ni, it has 4 O at 2.10 Å, where Ba had 12 O at 2.76 to 2.95 Å (of which 8 O are now 3.21 to 3.96 Å away), and lies 1.3 Å off the site. At a charge of +1, with one unpaired electron and 71% of the atoms' spin on one Ni, it has 4 O at 1.85 to 1.90 Å, where Ba had 12 O at 2.76 to 2.95 Å (of which 8 O are now 3.28 to 4.05 Å away), and lies 1.4 Å off the site. At a charge of +2, with two unpaired electrons and 70% of the atoms' spin on one Ni and one O, it has 4 O at 1.92 to 2.09 Å, where Ba had 12 O at 2.76 to 2.95 Å (of which 8 O are now 3.08 to 3.81 Å away), and lies 1.1 Å off the site.", "The defect's own relaxation in DD-RSH-CAM gained 1.05 eV at +2, 0.09 eV at +1, 0.04 eV at 0, 0.08 eV at −1 and 0.42 eV at −2.", "At a charge of +1 the defect can capture an electron from the conduction-band bottom, which frees 4.07 eV. The atoms then move, by 2.4 amu^½ Å in mass-weighted distance, and give 1.19 eV to phonons, so the emission peaks at 2.88 eV. Of that relaxation, 0.36 eV is the correction for the cell's size, mostly for the ions' polarisation beyond it. The motion and its forces are only those within the cell. By the forces that set off that motion, the phonons' mean energy is 69 meV, and so the Huang–Rhys factor is 17. That makes the band 0.68 eV wide at half its height in the cold, and 0.72 eV at 300 K. The two states' parabolas cross 1.7 eV up, which is the classical barrier to capture without light. Any error in DD-RSH-CAM's gap passes into these energies. Stiff modes rule the phonons' mean energy, so the Huang–Rhys factor is a lower bound. This isn't the light of a transition within Ni's own d or f shells, which wasn't calculated. This hybrid's light wasn't checked against measurement.", "In r²SCAN another spin lay about as low at a charge of 0. The hybrid may not have been run with that spin, so such a charge may be more stable than it seems here.", "The charge +1 is stable by only 0.09 eV, which is within this method's error, so it may not be stable at all.", "The functionals r²SCAN, HSE06 and DD-RSH-CAM agree that this defect can turn positive (a donor level) or negative (an acceptor level), and that it is stable at a charge of +2, +1, 0 and −1. A level counts here however deep it is, and needn't dope the crystal. Of the levels that can be compared, (+1/0) differs most: r²SCAN, HSE06 and DD-RSH-CAM put it 47%, 36% and 22% of the way up their gaps, and differ by 25% of the gap. These results aren't independent: each hybrid starts from r²SCAN's structures and spins and tries no other charge, and r²SCAN takes HSE06's band edges."]}, "run_times": {"this_property": ["Our DFT code, r²SCAN DFPT permittivity and Born charges with their ground state (5 atoms, 128 k-points, further k-points of its own for the field's response): 5 s on 4 vCPUs (AMD EPYC).", "Our DFT code, RPA@r²SCAN dielectric matrix at one q-point with its ground state (5 atoms, 2×2×2 k-mesh, 585 empty bands, 150 eV screening cutoff): 3 s on 4 vCPUs (AMD EPYC).", "Our DFT code, DD-RSH-CAM single point (5 atoms, 128 k-points): 12 s on 16 vCPUs (AMD EPYC).", "Our DFT code, DD-RSH-CAM's screened stand-in single point with band energies (5 atoms, 128 k-points, bands at 2 k-points): 19 s on 16 vCPUs (AMD EPYC).", "Our DFT code, r²SCAN single point, 2 runs (5 atoms): 6 s (128 k-points) and 8 s (9×9×9 k-mesh) on 4 vCPUs (AMD EPYC).", "Our DFT code, HSE06 single point with band energies (5 atoms, 128 k-points, bands at 2 k-points): 14 s on 16 vCPUs (AMD EPYC).", "Our DFT code, r²SCAN single point with band energies (5 atoms, 250 k-points, bands at 4 k-points): 6 s on 4 vCPUs (AMD EPYC).", "Our DFT code, r²SCAN DFPT Γ-point phonons, permittivity and Born charges with their ground state (5 atoms, 128 k-points, further k-points of its own for the field's response): 19 s on 4 vCPUs (AMD EPYC).", "pydefect, finite-size charge corrections, 51 runs: 1 to 4 s each on 4 vCPUs, summing to 1.8 min.", "Its runs, timed or not, include those on the perfect crystal, and the semilocal search for the defect's structures."]}}